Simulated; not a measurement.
{"formula": "NdPO4", "space_group": "P2_1/c", "property": "the elastic constants, and the bulk, shear and Young's moduli", "method": {"name": "small strains, starting from the crystal as relaxed in rev-vdW-DF2", "program": "VASP 6.6.1", "run_in": "rev-vdW-DF2", "as_run": ["VASP strained the relaxed crystal, in rev-vdW-DF2."], "in_general": "The cell is strained slightly along each independent direction, its atoms are relaxed, and the elastic constants are read from the stresses, in the ground state's own method and magnetic order. The moduli are Hill's means for a dense polycrystal at 0 K. They say how a perfect crystal gives at first, and nothing of when it yields or breaks. Our DFT code, VASP or ABINIT gives the forces and stresses, and our own scripts fit the constants to them. Outside our DFT code they also relax the atoms, and they correct VASP's stress for its cutoff.", "caveats": ["Our PAW files hold the 4f electrons of Nd in the core, as those of a trivalent ion, so its 4f moments and levels are left out unless a method treats that shell by name."]}, "notes": ["VASP strained the relaxed crystal, in rev-vdW-DF2."], "values": {"bulk_modulus_in_GPa": 122, "shear_modulus_in_GPa": 61, "Young's_modulus_in_GPa": 156}, "structure": {"cell": {"a": 6.421, "b": 6.986, "c": 8.159, "beta": 126.25}, "sites": [["Nd", "4e", 0.1819, 0.1573, 0.2815], ["P", "4e", 0.3105, 0.6623, 0.1972], ["O", "4e", 0.117, 0.6664, 0.618], ["O", "4e", 0.1911, 0.5044, 0.2511], ["O", "4e", 0.3368, 0.605, 0.0264], ["O", "4e", 0.4101, 0.2122, 0.1236]], "relaxed_in": "rev-vdW-DF2", "starting_structure": "a measured one from the Crystallography Open Database"}, "notes_on_the_results": {"notes": ["Elastic constants in GPa (atoms relaxed under strains of about 1%, x along a and y in the plane of a and b): C₁₁ = 263, C₁₂ = 68.6, C₁₃ = 71.7, C₂₂ = 229, C₂₃ = 72.9, C₃₃ = 200, C₄₄ = 55.8, C₅₅ = 50.2, C₆₆ = 52.3, C₁₅ = −0.2, C₂₅ = −18.7, C₃₅ = −15.2, C₄₆ = −14.4.", "A polycrystal, by Hill's mean: bulk modulus 122 GPa, shear modulus 60.6 GPa, Young's modulus 156 GPa, Poisson's ratio 0.29."]}, "run_times": {"this_calculation": ["The learned potential PET-OMat, finite-difference Hessian to precondition DFT's relaxation, 9 runs (24 atoms): 12 to 18 s each on 4 vCPUs (AMD EPYC), summing to 2.3 min.", "VASP, rev-vdW-DF2 relaxation in a fixed cell for the elastic constants, 9 runs (24 atoms, 72 k-points): from 4.0 min (2 steps) to 11 min (3 steps) on 32 vCPUs, summing to 55 min.", "Together these used 30 vCPU-hours."]}}